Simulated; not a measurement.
{"formula": "BaSr4S5", "space_group": "Immm", "property": "orbital make-up of the electronic states", "method": {"name": "r²SCAN+rVV10, with Löwdin's projections of the states", "program": "our DFT code", "known_error": "In our tests on 61 crystals, our DFT code and VASP agreed within 0.05 eV on a centre and 1 point on a share nine times in ten, but another choice of orbitals often changes a share by 10 to 60% of itself, and typically moves a centre by 0.1 eV, or by 0.3 for an early metal's d and 0.7 for a metal's p."}, "notes": ["Our DFT code projects the states on free atoms' orbitals, made orthogonal by Löwdin's method, and our own script averages over energy, so counts and shares are approximate.", "A shell's centre is the mean energy of the middle 80% of its filled states, over all its element's atoms, and its marks are the means around their 10% and 90% points. Its count includes its share of the bonds, so a formally empty shell has one too.", "Energies are from the valence-band top, and states are counted down to −17 eV. A shell may have gaps between its marks, so its centre is a mean and needn't be a level. Weight in a distant band can pull a mark far out, and the centre too.", "The shares of the highest filled and the lowest empty state are means over any states that are degenerate with them. Those within 0.3 eV can differ, since a flatter band nearby can outweigh that state.", "The rest of the states lies in shells that aren't named, such as most elements' outer s, or in no orbital, as between the atoms. Most metals' empty p shells aren't projected on, so their neighbours' counts and shares take in part of that weight.", "The empty d shells of Ba and Sr are projected on for the shares, and not for the counts.", "The d shells of Ba and Sr are wide enough to take in part of the neighbours' states, so their weight in the filled states can be too high.", "These states are calculated without spin–orbit coupling, which would split Ba 5p.", "The remaining notes are on the crystal's structure and ground state.", "The gap in r²SCAN+rVV10 is typically 20 to 30% too narrow, by our tests."], "values": {"filled_shells": {"Ba 5p": {"electrons_per_atom": 6.0, "centre_eV": -11.35, "lower_mark_eV": -12.0, "upper_mark_eV": -9.9}, "S 3p": {"electrons_per_atom": 5.5, "centre_eV": -1.03, "lower_mark_eV": -1.9, "upper_mark_eV": -0.4}}, "shares_within_0.3_eV_of_the_valence_band_top_percent": {"S 3p": 91, "Sr 4d": 5, "Ba 5d": 1, "the rest": 3}, "shares_within_0.3_eV_of_the_conduction_band_bottom_percent": {"Sr 4d": 66, "Ba 5d": 29, "S 3p": 2, "the rest": 3}, "shares_of_the_highest_filled_state_percent": {"S 3p": 97, "the rest": 3}, "shares_of_the_lowest_empty_state_percent": {"Sr 4d": 68, "Ba 5d": 29, "the rest": 2}}, "structure": {"cell": {"a": 4.301, "b": 6.108, "c": 21.57}, "sites": [["Ba", "2a", 0, 0, 0], ["Sr", "4i", 0, 0, 0.2023], ["Sr", "4i", 0, 0, 0.3983], ["S", "2d", 0.5, 0, 0.5], ["S", "4j", 0.5, 0, 0.106], ["S", "4j", 0.5, 0, 0.3007]], "relaxed_in": "r²SCAN+rVV10", "starting_structure": "a calculated one from the Alexandria database"}, "ground_state": {"method": "r²SCAN+rVV10", "program": "our DFT code", "energy_above_hull_meV_per_atom": 14, "magnetic_order": "none"}, "notes_on_the_results": {"notes": ["The highest energy at which Ba 5p holds most of the states is −11.16 eV, with no empty range between that and the next filled states."]}, "run_times": {"this_property": ["Our DFT code, r²SCAN+rVV10 single point with density of states, 2 runs (10 atoms, 6×6×6 k-mesh, 13×13×13 k-mesh for the density of states): 31 to 32 s each on 16 vCPUs (AMD EPYC).", "Of these, the runs added for the analysis of the shells (methods run: r²SCAN+rVV10) used 8.5 vCPU-minutes.", "Of these, the runs added for the analysis of the band edges (methods run: r²SCAN+rVV10) used 8.3 vCPU-minutes.", "A calculation may also rest on runs that weren't added for it."]}}